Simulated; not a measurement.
{"formula": "HfPt6Cu5", "space_group": "Cmmm", "property": "orbital make-up of the electronic states", "method": {"name": "r²SCAN, with Löwdin's projections of the states", "program": "our DFT code", "known_error": "In our tests on 61 crystals, our DFT code and VASP agreed within 0.05 eV on a centre and 1 point on a share nine times in ten, but another choice of orbitals often changes a share by 10 to 60% of itself, and typically moves a centre by 0.1 eV, or by 0.3 for an early metal's d and 0.7 for a metal's p."}, "notes": ["Our DFT code projects the states on free atoms' orbitals, made orthogonal by Löwdin's method, and our own script averages over energy, so counts and shares are approximate.", "A shell's centre is the mean energy of the middle 80% of its filled states, over all its element's atoms, and its marks are the means around their 10% and 90% points. Its count includes its share of the bonds, so a formally empty shell has one too.", "Energies are from the Fermi level, and states are counted down to −12 eV, or −17 for Hf 5d. A shell may have gaps between its marks, so its centre is a mean and needn't be a level. Weight in a distant band can pull a mark far out, and the centre too.", "Densities of states are of both spins, and are converged to about 5%, except beside narrow peaks and in dips. Those at the Fermi level are averaged over about 0.1 eV, so beside a steep edge they take in its tail.", "The rest of the states lies in shells that aren't named, such as most elements' outer s, or in no orbital, as between the atoms. Most metals' empty p shells aren't projected on, so their neighbours' counts and shares take in part of that weight.", "These states are calculated without spin–orbit coupling, which would split Hf 5d and Pt 5d."], "values": {"filled_shells": {"Hf 5d": {"electrons_per_atom": 3.0, "centre_eV": -3.79, "lower_mark_eV": -6.1, "upper_mark_eV": -1.2}, "Pt 5d": {"electrons_per_atom": 9.1, "centre_eV": -3.34, "lower_mark_eV": -5.6, "upper_mark_eV": -1.0}, "Cu 3d": {"electrons_per_atom": 9.7, "centre_eV": -2.47, "lower_mark_eV": -4.3, "upper_mark_eV": -1.1}}, "states_at_the_fermi_level_per_eV_per_atom": 0.35, "mean_states_per_eV_per_atom_in_ranges_from_the_fermi_level": {"−1.5 to 0 eV": 1.19, "−0.3 to 0 eV": 0.42, "0 to 0.3 eV": 0.33, "0 to 1.5 eV": 0.29}, "shares_at_the_fermi_level_percent": {"Pt 5d": 43, "Cu 3d": 19, "Hf 5d": 6, "the rest": 32}, "states_at_the_fermi_level_per_eV_per_atom_of_its_element": {"Hf 5d": 0.25, "Pt 5d": 0.31, "Cu 3d": 0.16}}, "structure": {"cell": {"a": 3.941, "b": 11.783, "c": 7.308}, "sites": [["Hf", "2a", 0, 0, 0], ["Pt", "4l", 0, 0.5, 0.2536], ["Pt", "8n", 0, 0.1687, 0.2571], ["Cu", "2d", 0, 0, 0.5], ["Cu", "4i", 0, 0.3263, 0], ["Cu", "4j", 0, 0.3376, 0.5]], "relaxed_in": "r²SCAN", "starting_structure": "a calculated one from the Alexandria database"}, "ground_state": {"method": "r²SCAN", "program": "our DFT code", "energy_above_hull_meV_per_atom": 32, "magnetic_order": "none"}, "notes_on_the_results": {"notes": ["Within 1.5 eV of the Fermi level the density of states, per eV and atom and averaged over about 0.1 eV, is highest (1.90) at the lower end of that range. Within 1.5 eV of the Fermi level it is lowest (0.25) at +1.30 eV."]}, "run_times": {"this_property": ["Our DFT code, r²SCAN single point with density of states (12 atoms, 500 k-points, 2,916-point k-mesh for the density of states): 40 s on 16 vCPUs (AMD EPYC)."]}}